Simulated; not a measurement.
{"what": "the Si 2p, O 1s and Al 2p XPS lines at a defect", "defect": "a dangling bond on Si, backed by two Si and one O", "place": "0.6 Å into the Si from interface 1, the upper (001) face of Si under Al₂O₃", "stack": "Al₂O₃ on Si(001)", "series": ["XPS lines: the dangling bonds of one stack, in a stack of Al₂O₃ on Si(001)"], "model": "The clean cell has 255 atoms and is 10.9 × 10.9 Å in the plane. It repeats 17 Å of Si and 15 Å of amorphous Al₂O₃, with no vacuum. The cell is a periodic stack of 17 Å of Si(001), at its own r²SCAN lattice in the plane, and 15 Å of amorphous Al₂O₃, of about 3.2 g/cm³. The channel's two faces have 24 Si–O and 4 Si–H bonds, and 2 Si–Si between their own atoms. The film has just enough oxygen to close every shell. The learned potentials NEP89 and PET-MAD melted the film and cooled it over about 110 ps, with restraints that kept the faces' chosen bonds, the layers and a small dipole, and kept it from crystallising. It was chosen from several such quenches for a clean gap and a weak field in the channel, in r²SCAN. r²SCAN made and undid 12 defects in it, to let it settle, and relaxed its atoms and its period. A real interface has many local structures, and this is only one model. The disorder of so small a cell leaves a built-in field of about 0.7 V/nm in the film, in HSE06, which shifts its levels with depth.", "method": "XPS binding energies by ΔSCF in VASP 6.6.1, with plane waves to 420 eV and PAW potentials, in the screened hybrid HSE06, the meta-GGA r²SCAN and the GGA PBEsol, each self-consistent. A binding energy is the total energy with one core electron taken from one atom, less the ground state's, with the atoms held. The valence electrons relax about the hole. The hole is spherical and has no spin, and the other core electrons are frozen, so there are no multiplets, spin–orbit splittings, satellites or widths. The structures were relaxed beforehand in our DFT code's HSE06. The runs have the one k-point (¼, ¼, ¼). The electron leaves the cell, and the hole's periodic images are removed by this study's own solution of Komsa and Pasquarello's model, with the layers' calculated optical permittivities. That leaves a lone hole at its nearest interface, with the thick layer on each side going on for ever, and with any layer of under 8.5 Å between them as it is. No layer has free carriers. The defect has the lowest form that a search found near its site, from starts that were built by rule or proposed by learned potentials. It's named as it was built, and its bonds show what it became. Only a few of the added and near atoms have a hole. Most near ones were picked for a bond to an added atom or for the largest change of their potential in our DFT code, so they aren't typical. Each charge has the spin that a search for lower electronic states found in our DFT code, and keeps it with the hole. Of the charges that stayed at the defect, those given are up to three that HSE06 has lowest as the Fermi level crosses the gap of Si, with the one at its top, and the neutral one of a bare O vacancy. None under −4 was tried, and those over +4 only for some impurities and added protons. The defect's own images are removed by that model too, with static permittivities, and its cell is lined up with the clean stack at the far atoms. The PAW files are Al_GW, H, O and Si_GW. VASP's warning from BRMIX comes once, as a charged cell's run starts from neutral atoms' densities, and is harmless there. Where mixing didn't settle, a run went on by direct minimisation, and any error from FEXCP is that first try's.", "known_errors": "Against measurements, this study's HSE06 values (r²SCAN's at metals) were off on average by 0.32 eV (28.4%) in 55 shifts of atoms at interfaces or defects (with the right sign in 50 of the 51 of 0.3 eV or more), 0.33 eV (12.1%) in 16 shifts between layers (with the right sign in 16 of the 16 of 0.3 eV or more) and 0.42 eV (42% of a typical shift of 1 eV) in 38 lines counted from another element's or from a metal's Fermi level. Our marks are 25% with nine right signs in ten for each of the first two groups, and 0.5 eV for the third. By those, the first misses. Without GeO₂'s values, whose miss led us to change Ge's PAW file, the first group was 0.29 eV (26.6%) off, and the first misses. 49 more measured values have no calculated one. A measured peak's assignment to a bonding is itself often inferred, and some were measured on another shell, as Ga's and Ge's 3d. Of the shifts in the first two groups, Si's 36 were 0.20 eV (10.8%) off; O's 12 were 0.50 eV (32.1%) off. As a test of the frozen core, HSE06's shifts between gas molecules were set against all-electron ΔSCF in PySCF: Si 2p was, on average over 5 shifts, 0.26 eV (12%) too large; O 1s was, on average over 15 shifts, 0.02 eV (1%) off; Al 2p was, on average over 2 shifts, 0.15 eV (12%) off. In r²SCAN, a cell of twice the area moved six shifts in three clean stacks by up to 0.04 eV (4% of a shift of 1 eV), and a 4 × 4 mesh of k-points by up to 0.01. A shift between two layers includes this model's interface dipole. Its error can only be judged from the band offsets, which have the functional's own error too. In our DFT code's HSE06 its barrier for holes from Si into amorphous Al₂O₃, as a mean over its interfaces, is 0.44 eV (14%) under the median of 4 laboratories' measurements, which span 0.8 eV. Over this study's defects the size checks average 0.02, 0.03 and 0.07 eV at charges 0, ±1 and ±2 (about 9, 3 and 6% of the initial-state changes), though far-reaching forms have none. At ±3 and ±4, where few have one, the correction for the defect's images averages 0.4 eV (25%). No higher charge has one, so those are the least sure. ", "notes": ["An unpaired electron splits the lines of the atoms that it lies on, and the values are of the mean.", "No value is given where the hole pulls an empty level under the filled ones, and draws electrons into it, which sudden photoemission need not do. That is so in PBEsol for Al219 in charge +1, and in r²SCAN and PBEsol for Si103 in charge 0.", "No value is given where it wasn't run, as r²SCAN's hole had drawn electrons into an empty level. That is so in HSE06 for Si103 in charge 0."], "conventions": "A shift is positive where the binding energy is higher, and counts from a layer's mean line in the clean stack: Si 2p from that of the Si and O 1s and Al 2p from that of the amorphous Al₂O₃. A mean line is that of the layer's regular inner atoms, with their mean initial state and the mean screening of up to three of them. A shift's initial-state part is that of the core's Kohn–Sham level in the ground state, and its final-state part is the rest, which comes from how the hole is screened. Each binding energy is calculated as a difference from the same line in a gas, and put on an absolute scale by the measured Si 2p at 107.3 eV in SiH₄ (as given in Ozaki, arXiv:1607.05544, 2016), O 1s at 539.9 eV in H₂O (as given in Huang, J. Chem. Theory Comput., 20, 7990, 2024) and Al 2p at 79.33 eV in Al(C₅H₇O₂)₃ (as given in Schaaf, Lawrence Berkeley Laboratory preprint LBL-4176, 1975, on an old scale that is probably about 0.2 eV low). A shift uses no measured value. The valence edge of Si is its bulk's, at the layer's middle in the clean stack, in each functional's own bands, and a crystal's includes spin–orbit coupling. Its distance from this cell's last filled level is our DFT code's, with r²SCAN's for PBEsol. A measurement from the Fermi level is higher by that level's height over the edge. An IAO charge is an atom's charge in our DFT code's intrinsic atomic orbitals, in HSE06, without the hole. Atoms keep their numbers in the clean stack. A depth counts from the plane that divides two layers, which an interface's own atoms can lie on either side of. Interface 1 is the upper (001) face of Si under Al₂O₃. Interface 2 is the lower (001) face of Si under Al₂O₃. Added atoms follow the last. A change is an atom's binding energy with the defect, less its own in the clean stack. Places in Å count from the defect's centre, with z across the layers. In the model of the images the defect is three Gaussian charges of either sign, at that centre and 4 Å above and below it, which add up to its own and are fitted to the far atoms' levels. A size check is what a cell of twice the area, relaxed again, would add to a line's initial-state part, going by the potential at that atom in our DFT code's HSE06. The values don't include it.", "mean_lines_of_the_clean_stack": [{"line": "Si 2p", "layer": "Si", "inner_atoms": 72, "of_which_a_hole_counts_in_the_mean": 1, "shift_eV": "the zero", "Si 2p binding energy from the valence edge of Si, eV": {"HSE06": 99.17, "r²SCAN": 99.29, "PBEsol": 99.62}, "standard_deviation_of_their_initial_state_shifts_in_PBEsol_eV": 0.08, "slope_of_the_layer's_initial_state_shifts_along_z_in_PBEsol_eV_per_nm": 0.03, "part of the line that is screening by the other layers, in the continuum model, eV": 0.02}, {"line": "Al 2p", "layer": "amorphous Al₂O₃", "inner_atoms": 40, "of_which_a_hole_counts_in_the_mean": 3, "shift_eV": "the zero", "Al 2p binding energy from the valence edge of Si, eV": {"HSE06": 74.8, "r²SCAN": 75.07, "PBEsol": 75.21}, "standard_deviation_of_their_initial_state_shifts_in_PBEsol_eV": 0.45, "slope_of_the_layer's_initial_state_shifts_along_z_in_PBEsol_eV_per_nm": 0.68, "part of the line that is screening by the other layers, in the continuum model, eV": -0.11}, {"line": "O 1s", "layer": "amorphous Al₂O₃", "inner_atoms": 62, "of_which_a_hole_counts_in_the_mean": 3, "shift_eV": "the zero", "O 1s binding energy from the valence edge of Si, eV": {"HSE06": 531.23, "r²SCAN": 531.54, "PBEsol": 531.76}, "standard_deviation_of_their_initial_state_shifts_in_PBEsol_eV": 0.49, "slope_of_the_layer's_initial_state_shifts_along_z_in_PBEsol_eV_per_nm": 0.68, "part of the line that is screening by the other layers, in the continuum model, eV": -0.12}], "the_same_atoms_in_the_clean_stack": [{"atom": "Si103", "place": "0.7 Å into the Si from interface 1", "bonds_angstrom": {"H114": 1.475, "O106": 1.661, "Si92": 2.33, "Si93": 2.333}, "iao_charge": 0.66, "Si 2p shift, eV": {"HSE06": 0.84, "r²SCAN": 0.89, "PBEsol": 0.74}, "parts_of_PBEsol's_shift_eV": {"initial_state": 0.2, "final_state": 0.54}}, {"atom": "O233", "place": "2.5 Å into the amorphous Al₂O₃ from interface 1", "bonds_angstrom": {"Al170": 1.694, "Al219": 1.707}, "bond_angles_degrees": [121], "iao_charge": -0.93, "O 1s shift, eV": {"HSE06": -1.16, "r²SCAN": -1.16, "PBEsol": -1.11}, "parts_of_PBEsol's_shift_eV": {"initial_state": -0.9, "final_state": -0.21}}, {"atom": "Al219", "place": "3.3 Å into the amorphous Al₂O₃ from interface 1", "bonds_angstrom": {"O233": 1.707, "O238": 1.729, "O149": 1.761, "O240": 1.85}, "iao_charge": 1.36, "Al 2p shift, eV": {"HSE06": -0.75, "r²SCAN": -0.77, "PBEsol": -0.7}, "parts_of_PBEsol's_shift_eV": {"initial_state": -0.62, "final_state": -0.08}}], "with_the_defect": [{"charge": "+1", "net_spin_moment_mu_B": 0, "Fermi levels at which our DFT code's HSE06 has it lowest of the charges that stayed at the defect, in eV over the valence edge of Si where that layer comes nearest, in a gap of 1.13 eV": [0.0, 0.58], "place": "0.1 Å into the Si from interface 1", "new_bonds_angstrom": {"Si103–O233": 1.81, "O106–Al170": 2.11}, "broken_bonds_angstrom": {"Al132–O201": 2.49}, "atoms_with_a_hole": [{"atom": "Si103", "which": "0.0 Å from the defect's centre", "place": "0.1 Å into the Si from interface 1", "bonds_angstrom": {"O106": 1.695, "O233": 1.805, "Si93": 2.407, "Si92": 2.445}, "iao_charge": 0.97, "Si 2p shift, eV": {"HSE06": 2.89, "r²SCAN": 2.82, "PBEsol": 2.52}, "parts_of_PBEsol's_shift_eV": {"initial_state": 2.25, "final_state": 0.27}, "change_eV": {"HSE06": 2.05, "r²SCAN": 1.93, "PBEsol": 1.78}, "parts_of_PBEsol's_change_eV": {"initial_state": 2.05, "final_state": -0.27}}, {"atom": "O233", "which": "1.8 Å from the defect's centre", "place": "1.6 Å into the amorphous Al₂O₃ from interface 1", "bonds_angstrom": {"Si103": 1.805, "Al170": 1.845, "Al219": 1.951}, "bond_angles_degrees": [97, 110, 148], "iao_charge": -0.83, "O 1s shift, eV": {"HSE06": 1.18, "r²SCAN": 1.12, "PBEsol": 0.97}, "parts_of_PBEsol's_shift_eV": {"initial_state": 1.84, "final_state": -0.87}, "change_eV": {"HSE06": 2.34, "r²SCAN": 2.28, "PBEsol": 2.07}, "parts_of_PBEsol's_change_eV": {"initial_state": 2.74, "final_state": -0.67}}, {"atom": "Al219", "which": "3.6 Å from the defect's centre", "place": "3.0 Å into the amorphous Al₂O₃ from interface 1", "bonds_angstrom": {"O238": 1.718, "O149": 1.772, "O240": 1.857, "O233": 1.951}, "iao_charge": 1.39, "Al 2p shift, eV": {"HSE06": 0.93, "r²SCAN": 0.79}, "change_eV": {"HSE06": 1.68, "r²SCAN": 1.57}}], "near_atoms_angstrom": {"Si103": [0.0, 0.0, 0.0], "O106": [1.2, 1.12, 0.44], "O233": [-0.35, -0.42, 1.72], "Si93": [1.11, -1.55, -1.47], "Si92": [-1.53, 1.06, -1.58], "Al170": [0.81, 0.79, 2.49], "O225": [-0.16, 2.24, 2.35], "Si104": [2.3, 2.36, -0.05], "O144": [2.39, 0.0, 2.58], "Al219": [-1.65, -1.01, 3.05], "O111": [-2.09, 3.08, 0.6], "Si88": [2.53, -0.17, -2.85], "O238": [-3.07, -0.86, 2.11], "Si87": [-0.2, 2.55, -2.88], "O113": [2.83, -2.33, 1.2], "Si102": [2.41, -3.01, -0.18], "Si100": [-3.07, 2.37, -0.45]}, "PBEsol's initial-state changes of the near atoms' lines, with no hole, eV": {"Si103 2p": 2.05, "O106 1s": 1.13, "O233 1s": 2.74, "Si93 2p": 0.51, "Si92 2p": 0.74, "Al170 2p": 1.37, "O225 1s": 0.11, "Si104 2p": 0.65, "O144 1s": 0.58, "Al219 2p": 1.69, "O111 1s": 0.24, "Si88 2p": 0.35, "O238 1s": 0.41, "Si87 2p": 0.46, "O113 1s": 0.31, "Si102 2p": 0.13, "Si100 2p": 0.39}}, {"charge": "0", "net_spin_moment_mu_B": 1, "hirshfeld_spins_in_dft's_HSE06": {"Si103": 0.53}, "Fermi levels at which our DFT code's HSE06 has it lowest of the charges that stayed at the defect, in eV over the valence edge of Si where that layer comes nearest, in a gap of 1.13 eV": [0.58, 0.94], "place": "0.6 Å into the Si from interface 1", "atoms_with_a_hole": [{"atom": "Si103", "which": "0.0 Å from the defect's centre", "place": "0.6 Å into the Si from interface 1", "bonds_angstrom": {"O106": 1.661, "Si93": 2.329, "Si92": 2.339}, "bond_angles_degrees": [107, 111, 113], "iao_charge": 0.54, "size_check_eV": 0.0}, {"atom": "O233", "which": "3.2 Å from the defect's centre", "place": "2.4 Å into the amorphous Al₂O₃ from interface 1", "bonds_angstrom": {"Al170": 1.691, "Al219": 1.707}, "bond_angles_degrees": [121], "iao_charge": -0.93, "O 1s shift, eV": {"HSE06": -1.25, "r²SCAN": -1.24, "PBEsol": -1.22}, "parts_of_PBEsol's_shift_eV": {"initial_state": -0.86, "final_state": -0.36}, "change_eV": {"HSE06": -0.08, "r²SCAN": -0.08, "PBEsol": -0.11}, "parts_of_PBEsol's_change_eV": {"initial_state": 0.04, "final_state": -0.15}, "size_check_eV": -0.02}, {"atom": "Al219", "which": "4.5 Å from the defect's centre", "place": "3.2 Å into the amorphous Al₂O₃ from interface 1", "bonds_angstrom": {"O233": 1.707, "O238": 1.727, "O149": 1.766, "O240": 1.857}, "iao_charge": 1.36, "Al 2p shift, eV": {"HSE06": -0.78, "r²SCAN": -0.8, "PBEsol": -0.74}, "parts_of_PBEsol's_shift_eV": {"initial_state": -0.61, "final_state": -0.13}, "change_eV": {"HSE06": -0.02, "r²SCAN": -0.03, "PBEsol": -0.04}, "parts_of_PBEsol's_change_eV": {"initial_state": 0.0, "final_state": -0.04}, "size_check_eV": -0.01}], "near_atoms_angstrom": {"Si103": [0.0, 0.0, 0.0], "O106": [1.16, 1.03, 0.59], "Si93": [1.12, -1.69, -1.15], "Si92": [-1.57, 1.06, -1.38], "Si104": [2.27, 2.24, 0.33], "O233": [-0.36, -1.12, 3.02], "Al170": [0.53, 0.29, 3.32], "O225": [-0.28, 1.76, 2.9], "Si88": [2.55, -0.31, -2.46], "Si87": [-0.2, 2.52, -2.56], "O111": [-2.15, 2.86, 1.1], "Si100": [-3.06, 2.26, -0.07], "O144": [2.19, -0.26, 3.15], "Si102": [2.25, -3.16, 0.34], "Si85": [-0.27, -3.01, -2.52], "Si84": [-2.89, -0.36, -2.67], "O113": [2.6, -2.53, 1.76], "Al219": [-1.83, -1.43, 3.84]}, "PBEsol's initial-state changes of the near atoms' lines, with no hole, eV": {"Si103 2p": 0.29, "O106 1s": 0.11, "Si93 2p": 0.07, "Si92 2p": 0.15, "Si104 2p": 0.02, "O233 1s": 0.04, "Al170 2p": 0.01, "O225 1s": -0.03, "Si88 2p": 0.02, "Si87 2p": 0.05, "O111 1s": -0.01, "Si100 2p": 0.0, "O144 1s": 0.06, "Si102 2p": -0.02, "Si85 2p": 0.01, "Si84 2p": 0.01, "O113 1s": 0.02}}, {"charge": "−1", "net_spin_moment_mu_B": 0, "Fermi levels at which our DFT code's HSE06 has it lowest of the charges that stayed at the defect, in eV over the valence edge of Si where that layer comes nearest, in a gap of 1.13 eV": [0.94, 1.13], "place": "0.6 Å into the Si from interface 1", "new_bonds_angstrom": {"O106–Al170": 2.0, "Al161–O233": 2.03}, "broken_bonds_angstrom": {"Al170–O251": 2.89}, "atoms_with_a_hole": [{"atom": "Si103", "which": "0.0 Å from the defect's centre", "place": "0.6 Å into the Si from interface 1", "bonds_angstrom": {"O106": 1.81, "Si92": 2.33, "Si93": 2.334}, "bond_angles_degrees": [103, 109, 111], "iao_charge": 0.21, "Si 2p shift, eV": {"HSE06": -0.22, "r²SCAN": -0.19, "PBEsol": -0.17}, "parts_of_PBEsol's_shift_eV": {"initial_state": -0.44, "final_state": 0.27}, "change_eV": {"HSE06": -1.06, "r²SCAN": -1.08, "PBEsol": -0.91}, "parts_of_PBEsol's_change_eV": {"initial_state": -0.64, "final_state": -0.27}, "size_check_eV": 0.0}, {"atom": "O233", "which": "3.3 Å from the defect's centre", "place": "2.5 Å into the amorphous Al₂O₃ from interface 1", "bonds_angstrom": {"Al219": 1.733, "Al170": 1.761, "Al161": 2.029}, "bond_angles_degrees": [92, 129, 134], "iao_charge": -0.91, "O 1s shift, eV": {"HSE06": -1.62, "r²SCAN": -1.59, "PBEsol": -1.52}, "parts_of_PBEsol's_shift_eV": {"initial_state": -1.16, "final_state": -0.36}, "change_eV": {"HSE06": -0.46, "r²SCAN": -0.43, "PBEsol": -0.41}, "parts_of_PBEsol's_change_eV": {"initial_state": -0.26, "final_state": -0.15}, "size_check_eV": 0.02}, {"atom": "Al219", "which": "4.3 Å from the defect's centre", "place": "3.2 Å into the amorphous Al₂O₃ from interface 1", "bonds_angstrom": {"O233": 1.733, "O238": 1.746, "O149": 1.764, "O240": 1.865}, "iao_charge": 1.37, "Al 2p shift, eV": {"HSE06": -0.96, "r²SCAN": -0.98, "PBEsol": -0.9}, "parts_of_PBEsol's_shift_eV": {"initial_state": -0.76, "final_state": -0.14}, "change_eV": {"HSE06": -0.21, "r²SCAN": -0.21, "PBEsol": -0.2}, "parts_of_PBEsol's_change_eV": {"initial_state": -0.14, "final_state": -0.06}, "size_check_eV": 0.04}], "near_atoms_angstrom": {"Si103": [0.0, 0.0, 0.0], "O106": [1.31, 1.09, 0.61], "Si92": [-1.45, 1.13, -1.43], "Si93": [1.18, -1.6, -1.22], "Al170": [0.66, 0.29, 2.32], "O233": [-0.02, -1.14, 3.08], "O225": [-0.18, 1.73, 2.82], "Si104": [2.41, 2.32, 0.31], "Si88": [2.66, -0.25, -2.5], "Si87": [-0.09, 2.58, -2.61], "O111": [-2.04, 2.91, 1.08], "Si100": [-2.94, 2.32, -0.11], "O144": [2.28, -0.11, 2.97], "Si102": [2.28, -3.07, 0.31], "Si84": [-2.79, -0.3, -2.71], "O113": [2.53, -2.43, 1.73], "Si85": [-0.18, -2.96, -2.57], "Al219": [-1.58, -1.34, 3.81]}, "PBEsol's initial-state changes of the near atoms' lines, with no hole, eV": {"Si103 2p": -0.64, "O106 1s": 0.11, "Si92 2p": -0.16, "Si93 2p": -0.27, "Al170 2p": -0.23, "O233 1s": -0.26, "O225 1s": -0.66, "Si104 2p": -0.14, "Si88 2p": -0.19, "Si87 2p": -0.16, "O111 1s": -0.27, "Si100 2p": -0.23, "O144 1s": -0.7, "Si102 2p": -0.33, "Si84 2p": -0.17, "O113 1s": -0.4, "Si85 2p": -0.2}}], "agreement_of_the_functionals_on_the_changes": {"margin": 0.1, "all methods": {"on_each_atom's_sign": {"agree": 6, "disagree": 0, "too_close_to_tell": 2}, "on_each_pair's_order": {"agree": 26, "disagree": 0, "too_close_to_tell": 2}}, "r²SCAN against HSE06": {"on_each_atom's_sign": {"agree": 6, "disagree": 0, "too_close_to_tell": 2}, "on_each_pair's_order": {"agree": 27, "disagree": 0, "too_close_to_tell": 1}, "mean_difference": -0.0362, "mean_absolute_difference_as_percent_of_the_mean_size": 4.4, "mean_absolute_difference_in_changes_between_atoms_as_percent_of_their_mean_size": 4.3}, "PBEsol against HSE06": {"on_each_atom's_sign": {"agree": 5, "disagree": 0, "too_close_to_tell": 2}, "on_each_pair's_order": {"agree": 19, "disagree": 0, "too_close_to_tell": 2}, "mean_difference": -0.0543, "mean_absolute_difference_as_percent_of_the_mean_size": 12.9, "mean_absolute_difference_in_changes_between_atoms_as_percent_of_their_mean_size": 12.6}}, "median minutes for one hole on 32 CPUs, with each functional starting from the last one's orbitals": {"PBEsol": 3.8, "r²SCAN": 4.5, "HSE06": 21.9}, "run_times": ["single points of the ground state in VASP, in PBEsol, then r²SCAN, then HSE06, 4 runs (254 to 255 atoms): 1,375 to 4,584 s each on 32 vCPUs (AMD EPYC, Intel Xeon).", "single points with a core hole in VASP, in PBEsol, then r²SCAN, then HSE06, 18 runs (254 to 255 atoms): 1,111 to 3,412 s each on 32 vCPUs (AMD EPYC, Intel Xeon).", "single points with a core hole and no empty bands in VASP, from PBEsol's ground state, in PBEsol (254 atoms): 632 s on 32 vCPUs (Intel Xeon).", "single points with a core hole in VASP, in PBEsol, then r²SCAN (254 atoms): 1,106 s on 32 vCPUs (AMD EPYC)."]}